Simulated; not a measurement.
{"formula": "Y2GeMoO8", "space_group": "I-4", "property": "dielectric response", "method": {"name": "r²SCAN perturbation theory, at 0 K", "program": "dft", "known_error": "In our tests against measurements, in r²SCAN, electronic permittivities under 5, in transition metals' compounds, were typically 10% off (4 crystals), and static ones under 20 were 4% off (85, mostly measured at room temperature)."}, "notes": ["The indices and the reflectance, at normal incidence, hold well below the gap and above the vibrations, and the polarisability is by Clausius and Mossotti's relation. A single permittivity is a mean over directions, and the single index and the reflectance follow from the mean electronic permittivity. The principal indices are listed lowest first, and the birefringence is their spread.", "Tensors have x along a and y in the plane of a and b, and a Born tensor is that of the atom at its site's listed position, with a row for each direction of the field. An element's sites are numbered in the structure's order.", "The listed frequencies are harmonic, at Γ and transverse, with each degenerate set given once. Stability away from Γ wasn't calculated.", "The static permittivity is for a cell that keeps its shape, so it leaves out any part from a piezoelectric strain.", "The remaining notes are on the crystal's structure and ground state.", "The gap in r²SCAN is typically 20 to 30% too narrow, by our tests."], "structure": {"cell": {"a": 5.093, "c": 11.037}, "sites": [["Y", "2a", 0, 0, 0], ["Y", "2c", 0, 0.5, 0.25], ["Ge", "2b", 0, 0, 0.5], ["Mo", "2d", 0, 0.5, 0.75], ["O", "8g", 0.1559, 0.2418, 0.8318], ["O", "8g", 0.1671, 0.7575, 0.4134]], "relaxed_in": "r²SCAN", "starting_structure": "a guess, made by putting other elements into another crystal's structure, and relaxing or resizing it with learned potentials"}, "values": {"static_permittivity": 15.6, "electronic_permittivity": 4.36, "ionic_permittivity": 11.3, "refractive_index": 2.09, "principal_refractive_indices": [2.035, 2.114, 2.114], "birefringence": 0.08, "reflectance_below_the_gap": 0.124, "electronic_polarisability_Å3_per_formula_unit": 18.1, "static_permittivity_tensor": [[17.2, 0, 0], [0, 17.2, 0], [0, 0, 12.5]], "electronic_permittivity_tensor": [[4.47, 0, 0], [0, 4.47, 0], [0, 0, 4.14]], "born_charges_e": [{"site": "Y1", "mean": 4.22, "tensor": [[4.13, -0.42, 0], [0.42, 4.13, 0], [0, 0, 4.4]]}, {"site": "Y2", "mean": 4.18, "tensor": [[4.5, 0.14, 0], [-0.14, 4.5, 0], [0, 0, 3.53]]}, {"site": "Ge", "mean": 3.57, "tensor": [[3.48, 0.13, 0], [-0.13, 3.48, 0], [0, 0, 3.75]]}, {"site": "Mo", "mean": 5.55, "tensor": [[6.03, 0.2, 0], [-0.2, 6.03, 0], [0, 0, 4.6]]}, {"site": "O1", "mean": -2.18, "tensor": [[-1.89, 1.03, -0.33], [1.02, -2.83, 0.98], [-0.23, 0.86, -1.83]]}, {"site": "O2", "mean": -2.2, "tensor": [[-2.13, 0.35, 0.2], [0.39, -2.22, -0.19], [0.09, -0.39, -2.24]]}], "infrared_active_frequencies_cm-1": [99, 137, 175, 202, 202, 221, 247, 275, 332, 366, 369, 445, 453, 476, 668, 681, 774, 801], "permittivity_that_each_adds": [0.2, 2.2, 1.79, 0.29, 1.53, 0.71, 0.61, 0.85, 0.39, 0.0, 0.88, 0.01, 0.27, 0.17, 0.18, 0.55, 0.52, 0.11], "other_optical_frequencies_cm-1": [250, 293, 342, 519, 737, 881], "highest_polar_longitudinal_frequency_cm-1": 885}, "ground_state": {"method": "r²SCAN", "program": "dft", "energy_above_hull_meV_per_atom": 0, "magnetic_order": "none"}, "notes_on_the_results": {"notes": ["Of the 11.3 that the ions add to the mean permittivity, 2.20 comes from the vibration at 137 cm⁻¹ (kinetic energy 43% O, 25% Y and 23% Mo), 1.79 from that at 175 cm⁻¹ (55% Y and 44% O) and 1.53 from that at 202 cm⁻¹ (41% Y, 33% O and 21% Mo). The lowest vibration that adds 0.1 or more is at 99 cm⁻¹ (52% Mo, 23% O and 20% Y), and adds 0.20. The polar vibrations' mean frequency, weighted by what each adds and taken over inverse squares, is 197 cm⁻¹.", "The lowest optical vibration's kinetic energy is 52% Mo, 23% O and 20% Y, and the highest one's 100% O."]}, "run_times": {"this_property": ["r²SCAN DFPT Γ-point phonons, permittivity and Born charges with their ground state (12 atoms, 128 k-points, further k-points of its own for the field's response): 25 s on 16 vCPUs (AMD EPYC)."]}}